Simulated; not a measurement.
{"formula": "Hf2ZrN", "space_group": "Cmmm", "property": "surface energy and work function", "of": {"face": "(1 1 0)", "termination": "half a plane of Zr, with Hf at 1.45 Å beneath it as cut"}, "method": {"name": "r²SCAN on a slab", "program": "dft", "known_error": "In our r²SCAN tests, work functions were 0.2 eV too low on average and up to 0.7 (37 faces of 16 crystals), and five elements' mean surface energies within 21% of measurement; compounds' are untested."}, "notes": ["The surface stress is rough: in our test on one face of a metal, it went from 0.8 to 1.9 N/m with the mesh and the thickness.", "The cut leaves half of one plane on each side, and a face that ends in a whole plane can have very different values.", "The cut breaks 36.4 Hf–Zr (3.26 to 3.46 Å), 6.1 Hf–Hf (2.91 Å) and 6.1 Zr–N (2.43 Å) bonds per nm², for the two new faces together.", "The slab is bare and stoichiometric. A learned potential (PET-OMat) chose its cut and starting positions, from which r²SCAN relaxed it. A reconstruction may have been missed, and no other thickness was tried.", "The values leave out spin–orbit coupling."], "structure": {"cell": {"a": 4.859, "b": 9.08, "c": 3.2}, "sites": [["Hf", "4i", 0, 0.1615, 0], ["Zr", "2c", 0.5, 0, 0.5], ["N", "2d", 0, 0, 0.5]], "relaxed_in": "r²SCAN", "starting_structure": "a calculated one, made by putting other elements into a structure from the Materials Project or the Crystallography Open Database and relaxing it with the learned potential PET-OMat", "slab": {"atoms": 32, "thickness_A": 17.1, "surface_cell": {"a": 3.2, "b": 10.3, "gamma": 90.0}}}, "values": {"surface_energy_J_per_m2": 2.18, "work_function_eV": 3.67, "tensile_surface_stress_averaged_over_directions_N_per_m": 1.6, "outer_atoms_move_out_from_slab_middle_A": {"Zr": -0.31}}, "ground_state": {"method": "r²SCAN", "program": "dft", "energy_above_hull_meV_per_atom": 6, "magnetic_order": "none"}, "notes_on_the_results": {"notes": ["Another cut of this face gives 2.3 J/m², as the mean of its two sides."]}, "run_times": {"this_property": ["The learned potential PET-OMat, first guess at the structure, which DFT may not use (4 atoms): 11 s on 4 vCPUs (Intel Xeon).", "The learned potential PET-OMat, screening and relaxations of candidate slabs, 3 runs (at most 112 atoms): from 18 s (1 face) to 90 s (13 faces) on 16 vCPUs, summing to 2.2 min.", "r²SCAN relaxation in a fixed cell, 4 runs (cell with vacuum): from 15 s (12 atoms, 96 k-points, 5 steps) to 81 s (32 atoms, 48 k-points, 5 steps) on 16 vCPUs (AMD EPYC), summing to 3.0 min.", "r²SCAN single point, 4 runs (cell with vacuum): from 19 s (12 atoms, 204 k-points) to 1.7 min (32 atoms, 102 k-points) on 16 vCPUs (AMD EPYC), summing to 3.5 min.", "r²SCAN single point, 2 runs (4 atoms): 38 s (3,060 k-points) and 38 s (2,992 k-points) on 4 vCPUs (AMD EPYC).", "r²SCAN single point, 2 runs: 33 s (8 atoms, 1,632 k-points) and 53 s (4 atoms, 2,754 k-points) on 4 vCPUs.", "Together these used 2.5 vCPU-hours.", "These runs were for 4 cuts of its faces together."]}}